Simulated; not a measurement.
{"formula": "Mg3CdTe4", "space_group": "P-43m", "property": "point defect", "of": {"defect": "N on Te's site"}, "method": {"name": "r²SCAN+rVV10 supercell at one k-point, searched from several starting structures in PBEsol, corrected for its size, and set against HSE06's band edges, with the energies of the states that are stable or nearly so from a larger supercell of 96 atoms", "program": "VASP 6.6.1, with our DFT code for the band edges and the permittivity, and pydefect 0.10.1 for the correction", "known_error": "Twenty-four acceptors' levels were 0.26 eV from measured ones on average, and mostly too deep, and localised holes were up to 0.8 eV too deep; formation energies were 0.5 eV off for Schottky and Frenkel pairs, nearly all in halides, and a like calculation of neutral oxygen vacancies was 0.8 eV off; those tests had no larger supercell, with which 21 acceptors' error fell from 0.22 to 0.16 eV."}, "notes": ["Charges from +3 to −1 were calculated, in a supercell of 48 atoms whose images lie 11.2 Å apart. There, at one mean-value k-point, away from Γ, VASP relaxed 23 defect structures with PBEsol, and then, with r²SCAN+rVV10, the best at each charge that the defect held. A relaxation stops, often at its first step in the second functional, once it is predicted to gain under 4 meV more in the first or 8 meV in the second, and that gain is counted. One that runs out of steps may have up to 50 meV left. The size correction (after Kumagai and Oba) uses a static permittivity of 7.9.", "N₂ is taken as no richer than at 1000 K and 1 bar, and all else is at 0 K.", "The remaining notes are on the crystal's structure and ground state.", "The gap in r²SCAN+rVV10 is typically 20 to 30% too narrow, by our tests.", "With spin–orbit coupling a gap in r²SCAN+rVV10 is usually too narrow, so it needn't be nearer the real one than the gap without."], "caution": "Some of these results are doubtful; see the notes after them.", "structure": {"cell": {"a": 6.458}, "sites": [["Mg", "3c", 0, 0.5, 0.5], ["Cd", "1a", 0, 0, 0], ["Te", "4e", 0.253, 0.253, 0.253]], "relaxed_in": "r²SCAN+rVV10", "starting_structure": "an ordered model of a disordered alloy, made by putting other elements into a structure from the Materials Project or the Crystallography Open Database and relaxing it with the learned potential PET-OMat"}, "values": {"host_band_gap_eV": 2.75, "stable_charges": [0, -1], "further_charges_may_be_stable": true, "transition_levels": [{"charges": "0/-1", "above_valence_band_eV": 0.38, "below_conduction_band_eV": 2.37, "kind": "hole localised at the defect"}], "formation_energy_with_fermi_level_at_valence_band_top_eV": {"+1": 2.86, "0": 2.79, "-1": 3.17}, "formation_energy_with_fermi_level_in_mid_gap_eV": 1.79, "growth_for_these_energies": {"favours_the_defect": "most", "chemical_potentials_from_elements_at_0_K_eV": {"N": -1.03, "Te": -1.03}, "in_equilibrium_with": ["elemental Cd", "N₂ gas at 1000 K and 1 bar", "solid MgTe from the Materials Project"]}, "unpaired_electrons": {"0": 1, "-1": 0}, "capture_of_a_carrier": {"charge_before": 0, "captures": "electron", "zero_phonon_line_eV": 2.37, "relaxation_energy_eV": 0.44, "mean_phonon_energy_meV": 20, "huang_rhys_factor": 22.3, "classical_barrier_to_nonradiative_capture_eV": 2.13, "emission_peak_if_radiative_eV": 1.93, "emission_width_at_300_K_eV": 0.36}}, "ground_state": {"method": "r²SCAN+rVV10", "program": "our DFT code", "energy_above_hull_meV_per_atom": 2, "magnetic_order": "none"}, "notes_on_the_results": {"notes": ["Aligned by the mean electrostatic potential, HSE06's valence-band top lies 0.26 eV below r²SCAN+rVV10's, and its conduction-band bottom 0.09 eV above r²SCAN+rVV10's, whose gap is 2.40 eV with the supercell's settings. These values leave out spin–orbit coupling, which narrows the ground state's gap by 0.26 eV. Unless it is said below, a deep level stays put while those edges move, so its depth changes by that edge's shift.", "With r²SCAN+rVV10, VASP also relaxed the states that are stable or nearly so in a larger supercell, of 96 atoms whose images lie 15.8 Å apart, and corrected them likewise. That changed their energies by +0.02 eV at +1, −0.06 eV at 0 with the hole trapped and −0.06 eV at −1. The results include those changes, while the structures, the relaxation that follows a capture and any other state's energy are the first cell's. Counting from the valence-band top, the first cell alone gave (+1/0) unsettled at 0.01 eV; (0/−1) at 0.37 eV.", "At the level (0/−1) the hole is localised on a single Te (one with 1 Cd and 3 Mg neighbours). Its energy is taken from the orbital that it empties, in the distorted cell with that orbital filled, since r²SCAN would spread it out, and moves with the valence-band top from r²SCAN to HSE06. It isn't known whether the defect can turn positive, since no starting structure put a second hole into the first one's distortion.", "At a charge of −1, it has 3 Mg at 2.04 Å and 1 Cd at 2.21 Å, where Te had 3 Mg at 2.79 Å and 1 Cd at 2.83 Å, and 3 Mg atoms have moved 0.7 Å towards the defect's site. At a charge of 0 the defect has the localised hole. 50% of its orbital is on one Te, with 13% on another Te nearby. The first Te's 3 bonds to Mg, of 2.80 to 2.94 Å, lengthen by between 0.05 and 0.08 Å, and its bond to Cd, of 2.84 Å, lengthens by 0.41 Å.", "At a charge of +1 it or the atoms near it can rearrange, but the best such structure that was found misses being stable by 0.07 eV where it comes nearest: it has 3 Mg at 2.09 Å and 1 Te at 2.18 Å, where Te had 3 Mg at 2.79 Å and 1 Cd at 2.83 Å (of which 1 Cd is now 4.84 Å away), and lies 1.3 Å off the site, and one Te atom has moved 1.2 Å towards the defect's site.", "These energies put the crystal 2 meV per atom above its competing phases of other formulas, which is within the functional's error, so it is taken as level with them, which narrows the chemical potentials' range or fixes them.", "At a charge of 0 the defect can capture an electron from the conduction-band bottom, which frees 2.37 eV. The atoms then move, by 4.5 amu^½ Å in mass-weighted distance, and give 0.44 eV to phonons, so the emission peaks at 1.93 eV. Of that relaxation, 0.10 eV is the correction for the cell's size, mostly for the ions' polarisation beyond it. The motion and its forces are only those within the cell. By the forces that set off that motion, the phonons' mean energy is 20 meV, and so the Huang–Rhys factor is 22. That makes the band 0.22 eV wide at half its height in the cold, and 0.36 eV at 300 K. The two states' parabolas cross 2.1 eV up, which is the classical barrier to capture without light. Any error in HSE06's gap passes into these energies. Stiff modes rule the phonons' mean energy, so the Huang–Rhys factor is a lower bound. In our tests in GaN, this method's emission peaks were 0.15 to 0.9 eV too low.", "At a charge of +3 at least one starting structure didn't settle, or rearranged the whole cell, and is left out.", "These further numbers aren't settled. A state at a charge of +3 isn't counted, since this method can't put a further, loosely held hole on the same footing as the trapped first one. If it is counted, then by r²SCAN+rVV10's own states, at +3, +2, +1, 0 and −1, without the trapped one, (+3/+1) lies 0.03 eV above the valence-band top.", "Only the nearest neighbours are listed, so longer bonds may be left out. HSE06 often makes so wide a gap too narrow, by a few tenths of an eV or, in the widest, by over 2 eV, so levels may lie further from one edge or both than is given, and one just inside the true gap may be missed. The edges' error also passes into the formation energies of charged states, and of those with a shallow or localised carrier."]}, "run_times": {"this_property": ["Our DFT code, r²SCAN single point, 2 runs (8 atoms): 12 s (32 k-points) and 12 s (128 k-points) on 4 vCPUs (Intel Xeon).", "Our DFT code, r²SCAN single point with band energies, 3 runs (8 atoms): from 7 s (5×5×5 k-mesh, bands at 4 k-points) to 13 s (32 k-points, bands at 19 k-points) on 4 vCPUs (Intel Xeon), summing to 28 s.", "Our DFT code, HSE06 single point (8 atoms, 32 k-points): 16 s on 16 vCPUs (AMD EPYC).", "Our DFT code, r²SCAN DFPT Γ-point phonons, permittivity and Born charges with their ground state (8 atoms, 54 k-points, further k-points of its own for the field's response): 99 s on 4 vCPUs (Intel Xeon 6975P-C).", "pydefect, finite-size charge corrections, 36 runs: 2 to 4 s each on 4 vCPUs (AMD EPYC), summing to 96 s.", "Its runs, timed or not, include those on the perfect crystal, and any on an element, but not those behind its hull of competing phases."]}}